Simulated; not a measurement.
{"formula": "Ca2Ta2VO8", "space_group": "C2/c", "property": "orbital make-up of the electronic states", "method": {"name": "r²SCAN+U (U = 1 eV on V), with Löwdin's projections of the states", "program": "our DFT code", "known_error": "In our tests on eleven compounds of Cr to Ni, VASP's U, which acts on other orbitals than our DFT code's, gave the d states 1 to 9 points more of the valence edge, in one made the lowest empty state another band's, and moved the d states' centre up by up to 0.4 eV and the anion's p down by up to 0.6 in the five where those were compared, while another choice of orbitals often changes a share by 10 to 60% of itself."}, "notes": ["Our DFT code projects the states on free atoms' orbitals, made orthogonal by Löwdin's method, and our own script averages over energy, so counts and shares are approximate.", "A shell's centre is the mean energy of the middle 80% of its filled states, over all its element's atoms, and its marks are the means around their 10% and 90% points. Its count includes its share of the bonds, so a formally empty shell has one too.", "What a shell has below the lowest energy that is counted, as in the 2s bands of N, O and F, is left out, so its count can be short.", "Energies are from the valence-band top, and states are counted down to −12 eV. A shell may have gaps between its marks, so its centre is a mean and needn't be a level. Weight in a distant band can pull a mark far out, and the centre too.", "The U lowers the filled states of the shell that it acts on and raises the empty ones, so these figures depend on its size.", "The shares of the highest filled and the lowest empty state are means over any states that are degenerate with them. Those within 0.3 eV can differ, since a flatter band nearby can outweigh that state.", "The rest of the states lies in shells that aren't named, such as most elements' outer s, or in no orbital, as between the atoms. Most metals' empty p shells aren't projected on, so their neighbours' counts and shares take in part of that weight.", "The empty d shell of Ca is projected on for the shares, and not for the counts.", "The d shell of Ca is wide enough to take in part of the neighbours' states, so its weight in the filled states can be too high.", "These states are calculated without spin–orbit coupling, which would split Ta 5d.", "The remaining notes are on the crystal's structure and ground state.", "In our tests on oxides, the gap in r²SCAN with a U missed measured ones by 0.5 eV on average, and was about as often too wide as too narrow.", "r²SCAN+U can choose the wrong magnetic order, or give one to a crystal that really has none."], "caution": "The crystal's structure or ground state is in some doubt; see the notes after the results.", "structure": {"cell": {"a": 18.749, "b": 6.277, "c": 5.441, "beta": 90.88}, "sites": [["Ca", "8f", 0.2079, 0.1807, 0.2454], ["Ta", "8f", 0.1114, 0.3504, 0.7615], ["V", "4e", 0, 0.1267, 0.25], ["O", "8f", 0.0575, 0.1473, 0.5918], ["O", "8f", 0.0694, 0.3732, 0.0968], ["O", "8f", 0.1816, 0.4419, 0.5047], ["O", "8f", 0.1845, 0.1514, 0.8457]], "relaxed_in": "r²SCAN+U (U = 1 eV on V)", "starting_structure": "a calculated one from the Materials Project"}, "values": {"filled_shells": {"Ta 5d": {"electrons_per_atom": 2.4, "centre_eV": -6.09, "lower_mark_eV": -7.0, "upper_mark_eV": -4.2}, "V 3d": {"electrons_per_atom": 3.4, "centre_eV": -0.8, "lower_mark_eV": -5.3, "upper_mark_eV": 0.0}, "O 2p": {"electrons_per_atom": 5.0, "centre_eV": -4.76, "lower_mark_eV": -6.7, "upper_mark_eV": -3.2}}, "shares_within_0.3_eV_of_the_valence_band_top_percent": {"V 3d": 87, "O 2p": 7, "Ta 5d": 4, "the rest": 1}, "shares_within_0.3_eV_of_the_conduction_band_bottom_percent": {"Ta 5d": 70, "O 2p": 15, "V 3d": 7, "Ca 3d": 4, "the rest": 5}, "shares_of_the_highest_filled_state_percent": {"V 3d": 86, "O 2p": 10, "Ta 5d": 4, "the rest": 1}, "shares_of_the_lowest_empty_state_percent": {"Ta 5d": 70, "O 2p": 16, "V 3d": 4, "Ca 3d": 4, "the rest": 6}}, "ground_state": {"method": "r²SCAN+U", "program": "our DFT code", "energy_above_hull_meV_per_atom": 95, "magnetic_order": "antiferromagnetic"}, "notes_on_the_results": {"notes": ["The remaining notes are on the crystal's structure and ground state.", "The lowest calculated mixture of competing phases rests on the fitted energy of V, with which that metal's compounds are usually off by 0.1 eV for each of its atoms, and seldom by over 0.3. Alloys and other metal-rich compounds of V are left out in r²SCAN+U, and one of them might lower the mixture."]}, "run_times": {"this_property": ["Our DFT code, r²SCAN+U single point with density of states, 2 runs (26 atoms, 5×5×5 k-mesh, 10×10×10 k-mesh for the density of states, spin-polarised): 6.5 to 13 min each on 16 vCPUs (AMD EPYC).", "Of these, the runs added for the analysis of the shells (methods run: r²SCAN+U) used 3.5 vCPU-hours.", "Of these, the runs added for the analysis of the band edges (methods run: r²SCAN+U) used 1.7 vCPU-hours.", "A calculation may also rest on runs that weren't added for it."]}}